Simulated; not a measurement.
{"formula": "C4H12Cl4S2Sn", "space_group": "P2_1/c", "property": "relaxed structure and formation energy", "method": {"name": "r²SCAN+rVV10", "program": "dft", "known_error": "On molecular and organic crystals with hydrogen in our tests, none with a Hubbard U, it put 14 formation energies 0.1 eV per atom below their measured enthalpies, and made volumes 5% too small, on average. Its competing phases and elements may have used any of our builds. Put on one zero, their energies agreed within 0.13 meV per atom in nine of ten, but about one magnetic run in fifty ended in another state."}, "notes": ["A learned potential took the relaxation's first steps, and DFT finished it. No distortion of lower symmetry was looked for, except any that an order of spins or orbitals brings, so the crystal may be unstable against one.", "The values with spin–orbit coupling rest on a further run, with no atom moved. All the others leave it out.", "The hull is built from a list of measured and predicted phases of these elements, in the same method. Most of those were relaxed by a learned potential and then loosely by DFT, which in a few left the potential's cell as it was.", "The formation energy leaves out zero-point energy, which matters with so much hydrogen.", "The cohesive energy is relative to free atoms, and not to free molecules.", "The groups are judged by their atoms' distances, and leave out bonds to metals.", "A label such as C1 counts that element's sites, in the structure's order.", "Our list of phases has no other structure of this formula, so none was compared.", "In a crystal of molecules, the gap in r²SCAN+rVV10 was typically 35 to 45% narrower than by G₀W₀ in our tests."], "values": {"formation_energy_eV_per_atom": -0.44, "energy_above_hull_meV_per_atom": 0, "cohesive_energy_eV_per_atom": 3.65, "band_gap_eV": 3.09, "gap_is_direct": true, "least_direct_gap_eV": 3.09, "density_g_per_cm3": 2.11, "volume_Å3_per_atom": 13.13, "magnetic_order": "none", "formation_energy_with_spin_orbit_eV_per_atom": -0.439, "band_gap_with_spin_orbit_eV": 3.09, "least_direct_gap_with_spin_orbit_eV": 3.09, "covalent_groups_of_non_metals_per_formula_unit": {"C2H6S": 2}, "dimensions_of_bonding": 0, "is_polar": false, "nearest_neighbours_Å": {"C–H": 1.09, "C–S": 1.8, "Sn–Cl": 2.43}, "neighbours": {"Sn": "4 Cl (2 at 2.43 and 2 at 2.44 Å) and 2 S at 2.62 Å [SnCl₄S₂ octahedron]", "C1 and C2": "3 H at 1.09 Å and 1 S at 1.80 Å", "H1, H2, H3, H4, H5 and H6": "1 C at 1.09 Å", "S": "2 C at 1.80 Å (99° apart) and 1 Sn at 2.62 Å", "Cl1 and Cl2": "1 Sn at 2.43 to 2.44 Å"}, "lowest_mixture_of_other_formulas": [{"formula": "CH4", "space_group": "I-43m", "share_of_atoms": 0.652, "formation_energy_eV_per_atom": -0.258, "structure_is_from": "the Materials Project"}, {"formula": "SnCl4", "space_group": "P2_1/c", "share_of_atoms": 0.217, "formation_energy_eV_per_atom": -1.183, "structure_is_from": "the Materials Project"}, {"formula": "S", "share_of_atoms": 0.087}, {"formula": "C", "share_of_atoms": 0.043}], "energy_above_that_mixture_meV_per_atom": -15}, "measured": ["Measured at 173 K: a = 6.671 Å, b = 12.232 Å, c = 8.858 Å and β = 118.98° (Ruth et al., Acta Crystallographica E, 2005; COD 2206714). The relaxed volume is 4.4% smaller. In the measured cell, the relaxed fractional coordinates put every atom but H within 0.19 Å of its measured place, and every H within 0.26 Å. A measured place of H is often rough, above all where it was found with X-rays, which hardly see H and put it too near the atom that it is bonded to.", "Measured: volume 13.74 Å³/atom (173 K, diffraction)."], "structure": {"cell": {"a": 6.435, "b": 12.407, "c": 8.54, "beta": 117.6}, "sites": [["Sn", "2a", 0, 0, 0], ["C", "4e", 0.1184, 0.2288, 0.6204], ["C", "4e", 0.4533, 0.1335, 0.3536], ["H", "4e", -0.0009, 0.2545, 0.6711], ["H", "4e", 0.0197, 0.1997, 0.4854], ["H", "4e", 0.2366, 0.166, 0.7032], ["H", "4e", 0.3291, 0.1101, 0.401], ["H", "4e", 0.4224, 0.5689, 0.125], ["H", "4e", 0.4547, 0.7074, 0.0831], ["S", "4e", 0.2989, 0.1603, 0.1197], ["Cl", "4e", 0.138, 0.5407, 0.2844], ["Cl", "4e", 0.2898, 0.6225, 0.71]], "relaxed_in": "r²SCAN+rVV10", "before_relaxation": {"source": "a measured one from the Crystallography Open Database", "space_group": "P2_1/c", "cell": {"a": 6.671, "b": 12.232, "c": 8.858, "beta": 118.98}, "sites": [["Sn", "2a", 0, 0, 0], ["C", "4e", 0.1294, 0.2232, 0.6182], ["C", "4e", 0.4588, 0.1342, 0.3476], ["H", "4e", 0.0299, 0.245, 0.6657], ["H", "4e", 0.0352, 0.1969, 0.4997], ["H", "4e", 0.2323, 0.1647, 0.6891], ["H", "4e", 0.3543, 0.1104, 0.3896], ["H", "4e", 0.4279, 0.5768, 0.1304], ["H", "4e", 0.4625, 0.7012, 0.0922], ["S", "4e", 0.2972, 0.1605, 0.118], ["Cl", "4e", 0.1415, 0.5478, 0.3036], ["Cl", "4e", 0.2719, 0.6236, 0.7138]]}}, "notes_on_the_results": {"notes": ["The strongest bonds, judged by their lengths, form separate SnC₄H₁₂S₂Cl₄ groups, and the shortest contact between those is H–H at 2.65 Å. Between atoms other than H it is C–Cl at 3.31 Å.", "The formation energy is relative to grey Sn, graphite, H₂ molecules, orthorhombic S₈ and Cl₂ molecules.", "The relaxed crystal is itself among the listed phases, one from the Materials Project, and the Materials Project or the COD lists a sample in its space group.", "No moments survive from a start with parallel spins.", "The band gap is direct, at Γ."]}, "run_times": {"relaxation_and_ground_state": ["The learned potential PET-MAD, first guess at the structure, which DFT may not use (46 atoms): 18 s on 4 vCPUs (AMD EPYC).", "r²SCAN+rVV10 single point, 2 runs (46 atoms): 5 s (12 k-points) and 14 s (20 k-points, spin-polarised) on 16 vCPUs (AMD EPYC).", "r²SCAN+rVV10 relaxation, 3 runs (46 atoms): from 15 s (20 k-points, 2 steps) to 28 s (20 k-points, 11 steps) on 16 vCPUs (AMD EPYC), summing to 63 s.", "r²SCAN+rVV10 single point with band energies, 2 runs (46 atoms, 20 k-points): 9 s (bands at 5 k-points) and 24 s (bands at 74 k-points) on 16 vCPUs (AMD EPYC).", "r²SCAN+rVV10+SOC single point with band energies (46 atoms, 12 k-points, bands at 12 k-points): 18 s on 16 vCPUs (AMD EPYC).", "Together these used 37 vCPU-minutes."]}}